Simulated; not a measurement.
{"material": "MgAg", "structure_type": "space group Pm-3m", "space_group": "Pm-3m (221)", "method": "Plane-wave PAW DFT, on a perfect, fully ordered crystal. r²SCAN, PBEsol and RPBE each relaxed it at 0 K within its space group, and searched its primitive cell for a lower electronic or magnetic state. Each keeps its own lattice. The main method is r²SCAN, whose lattice and moments any further method takes, with no such search. Spin–orbit coupling is left out unless it's named. Each film or square line is a flawless single crystal at 295 K, with the bulk's bands, and with walls that are assumed to scatter every electron diffusely. Grain boundaries, liners, surface states and confinement are left out, so the narrowest widths only show that model's limit. It's solved in the relaxation-time approximation, in which each state takes the transport time of the nearest patch of the Fermi surface in the bulk's full Boltzmann solution for scattering by phonons. A mean is over 192 evenly spread orientations, as for long grains in series.", "lab_check": "This model passed its lab check on elemental metals' films. With diffuse faces the main method differed from 16 measured rises in resistivity of thin single-crystal films, of 6 elemental metals and nearly all from one laboratory, by 39% on average (12 too low), where our limit for passing is 50%, and gave about half of the one magnet's. It differed from 12 less certain values by a factor of 1.5 on average. An earlier study of this model missed a stricter limit on more films. Lines are unchecked. No compound has a firm check.", "conventional_cell_by_method": {"r²SCAN": {"a_A": 3.3033}, "PBEsol": {"a_A": 3.2831}, "RPBE": {"a_A": 3.3802}}, "primitive_cell_in_r²SCAN": {"vectors_A": [[3.3033, 0.0, 0.0], [0.0, 3.3033, 0.0], [0.0, 0.0, 3.3033]], "fractional_sites": [["Mg", 0.0, 0.0, 0.0], ["Ag", 0.5, 0.5, 0.5]]}, "largest_difference_from_a_fuller_solution_on_the_Cartesian_axes_at_5_to_20_nm_percent": {"r²SCAN": 1.0, "PBEsol": 1.1, "RPBE": 1.0, "r²SCAN with spin–orbit coupling": 0.8}, "widths_nm": [2, 3, 4, 5, 7, 10, 15, 20, 30, 50], "mean_resistivity_uohm_cm": {"r²SCAN": {"bulk": 3.67, "film": [21.8, 16.5, 13.7, 11.9, 9.76, 8.06, 6.65, 5.92, 5.15, 4.53], "line": [48.7, 33.9, 26.4, 21.9, 16.8, 12.8, 9.74, 8.19, 6.62, 5.38]}, "PBEsol": {"bulk": 3.68, "film": [21.6, 16.3, 13.5, 11.8, 9.68, 8.0, 6.62, 5.9, 5.15, 4.53], "line": [47.9, 33.4, 26.1, 21.6, 16.5, 12.7, 9.66, 8.13, 6.59, 5.37]}, "RPBE": {"bulk": 3.94, "film": [22.6, 17.1, 14.2, 12.4, 10.2, 8.44, 7.0, 6.24, 5.46, 4.82], "line": [50.0, 34.8, 27.2, 22.6, 17.3, 13.3, 10.1, 8.55, 6.95, 5.68]}, "r²SCAN with spin–orbit coupling": {"bulk": 3.73, "film": [22.0, 16.7, 13.8, 12.0, 9.86, 8.15, 6.73, 5.99, 5.22, 4.6], "line": [49.0, 34.1, 26.6, 22.1, 16.9, 12.9, 9.84, 8.27, 6.7, 5.45]}}, "least_and_most_of_the_orientations_tried_in_r²SCAN_uohm_cm": {"film": {"5 nm": [8.2, 14.3], "10 nm": [6.38, 9.17], "20 nm": [5.22, 6.37]}, "line": {"5 nm": [17.4, 25.4], "10 nm": [10.7, 14.3], "20 nm": [7.27, 8.8]}}, "by_top_face_in_r²SCAN_uohm_cm": {"(001), with the current along [100]": {"film": {"5 nm": 11.6, "10 nm": 7.89, "20 nm": 5.85}, "line": {"5 nm": 17.7, "10 nm": 10.9, "20 nm": 7.44}}, "(001), with the current at right angles to [100]": {"film": {"5 nm": 11.6, "10 nm": 7.89, "20 nm": 5.85}, "line": {"5 nm": 17.7, "10 nm": 10.9, "20 nm": 7.44}}, "(110), with the current along [001]": {"film": {"5 nm": 8.2, "10 nm": 6.38, "20 nm": 5.22}, "line": {"5 nm": 17.4, "10 nm": 10.7, "20 nm": 7.27}}, "(110), with the current at right angles to [001]": {"film": {"5 nm": 11.1, "10 nm": 7.92, "20 nm": 5.92}, "line": {"5 nm": 25.3, "10 nm": 14.3, "20 nm": 8.73}}, "(111), with the current along [10-1]": {"film": {"5 nm": 14.2, "10 nm": 9.13, "20 nm": 6.37}, "line": {"5 nm": 25.4, "10 nm": 14.3, "20 nm": 8.8}}, "(111), with the current at right angles to [10-1]": {"film": {"5 nm": 14.2, "10 nm": 9.13, "20 nm": 6.37}, "line": {"5 nm": 20.6, "10 nm": 12.4, "20 nm": 8.03}}}, "mean_resistivity_of_a_10_nm_line": {"range_across_methods_as_percent_of_their_mean": 4.8, "over_copper's_in_the_same_functional": {"r²SCAN": 1.58, "PBEsol": 1.58, "RPBE": 1.53, "r²SCAN with spin–orbit coupling": 1.59}}, "mean_resistivity_of_a_5_nm_line": {"range_across_methods_as_percent_of_their_mean": 4.5, "over_copper's_in_the_same_functional": {"r²SCAN": 1.51, "PBEsol": 1.51, "RPBE": 1.47, "r²SCAN with spin–orbit coupling": 1.52}}, "run_times": ["r²SCAN relaxation of the crystal, with a search for lower electronic states, in the DFT code (2 atoms): 31 s on 32 vCPUs (AMD EPYC).", "PBEsol relaxation of the crystal, with a search for lower electronic states, in the DFT code (2 atoms): 12 s on 32 vCPUs (AMD EPYC).", "RPBE relaxation of the crystal, with a search for lower electronic states, in the DFT code (2 atoms): 45 s on 32 vCPUs (Intel Xeon).", "r²SCAN phonons and phonon-limited resistivity, in the DFT code (2 atoms): 38 s on one H100.", "PBEsol phonons and phonon-limited resistivity, in the DFT code (2 atoms): 64 s on 32 vCPUs (AMD EPYC).", "RPBE phonons and phonon-limited resistivity, in the DFT code (2 atoms): 938 s on 32 vCPUs (Intel Xeon).", "r²SCAN with spin–orbit coupling phonons and phonon-limited resistivity, in the DFT code (2 atoms): 456 s on 32 vCPUs (Intel Xeon)."]}